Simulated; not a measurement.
{"formula": "Be3Mn4Si3O12S", "space_group": "P-43n", "property": "lattice thermal conductivity", "of": {"temperature_K": 600}, "method": {"name": "the phonons' Boltzmann equation with three-phonon, four-phonon and isotope scattering but none by spins, and wave-like tunnelling between branches, on forces from r²SCAN+U", "program": "The DFT code, phono3py 4.13 and FourPhonon 1.3, with our own scripts for the force constants", "known_error": "In our test of r²SCAN near 300 K on 44 crystals that are bonded in three dimensions, it lay typically 13% above single crystals' measured values and 50% above polycrystals', and one in ten was off by a factor of 2. None of those was a metal or a magnet, or held hydrogen."}, "notes": ["The crystal is taken as perfectly ordered, and any mixing of its elements on one kind of site, as in a solid solution, would usually lower the conductivity, and greatly if their masses differ widely.", "The conductivity is a mean over directions, for the perfect lattice as it is at 0 K, whether or not that survives to this temperature.", "The force constants were fitted to the forces in 32 randomly displaced supercells, with Born charges found by perturbation theory with PBEsol+U, on the crystal as relaxed in that, with a U of 3.9 eV on Mn.", "The strongest bonds set the cubic forces' share, which says little of a loosely held atom.", "The carriers' medians are weighted by the heat that each mode carries, and that of the free path needn't be the product of the other two. These medians follow whichever modes still carry the heat, so more scattering can raise them.", "Branches are counted from the lowest at each wavevector.", "The phonons' mesh has 125 wavevectors, and a listed mode's share of the heat is that of all its equivalent wavevectors together. The modes nearest Γ also stand for the longer waves that the mesh misses, so their shares, and those of the lowest frequencies, depend on the mesh.", "Tunnelling between branches is in the conductivity, and is left out of the shares of the heat and of the medians.", "The heat capacity and the diffusivity too are the vibrations' alone.", "Wavevectors q are in the reciprocal axes of the conventional cell.", "The remaining notes are on the crystal's structure and ground state.", "In our tests on oxides, the gap in r²SCAN with a U missed measured ones by 0.5 eV on average, and was about as often too wide as too narrow.", "r²SCAN+U can choose the wrong magnetic order, or give one to a crystal that really has none."], "structure": {"cell": {"a": 8.296}, "sites": [["Be", "6c", 0.25, 0.5, 0], ["Mn", "8e", 0.171, 0.171, 0.171], ["Si", "6d", 0.25, 0, 0.5], ["O", "24i", 0.0828, 0.3589, 0.6414], ["S", "2a", 0, 0, 0]], "relaxed_in": "r²SCAN+U (U = 1.7 eV on Mn)", "starting_structure": "a calculated one from the Materials Project"}, "values": {"conductivity_W_per_m_K": 6.1, "isotopically_pure_conductivity_W_per_m_K": 6.1, "conductivity_in_100_nm_grains_W_per_m_K": 3.7, "frequency_below_which_heat_is_carried_in_100_nm_grains_cm-1": {"50%": 69, "90%": 188}, "percent_of_heat_by_the_lowest_three_branches_in_100_nm_grains": 67, "lattice_thermal_diffusivity_mm2_per_s": 2.1, "isochoric_heat_capacity_MJ_per_m3_K": 2.91, "heat_carriers": {"median_free_path_nm": 77, "median_speed_km_per_s": 3.3, "median_lifetime_ps": 16, "percent_of_heat_capacity_that_carries_half_the_heat": 0.38}, "frequency_below_which_heat_is_carried_cm-1": {"50%": 56, "90%": 130}, "percent_of_heat_by_frequency_cm-1": {"0 to 40": 28, "40 to 60": 25, "60 to 80": 18, "80 to 100": 12, "100 to 120": 5, "120 to 140": 3, "140 to 160": 1, "160 to 180": 1, "180 to 200": 2, "over 200": 5}, "percent_of_heat_by_branch": {"1": 33, "2": 26, "3": 21, "4": 2, "5": 3, "6": 1, "7 to 138": 14}, "modes_that_carry_the_most_heat": [{"branch": 3, "at": "q = (1/5, 0, 0)", "equivalent_wavevectors": 6, "frequency_cm-1": 58, "speed_km_per_s": 7.0, "lifetime_ps": 20, "percent_of_heat": 11.8}, {"branch": 1, "at": "q = (1/5, 1/5, 0)", "equivalent_wavevectors": 12, "frequency_cm-1": 39, "speed_km_per_s": 3.3, "lifetime_ps": 47, "percent_of_heat": 10.3}, {"branch": 1, "at": "q = (1/5, 0, 0)", "equivalent_wavevectors": 6, "frequency_cm-1": 33, "speed_km_per_s": 4.0, "lifetime_ps": 47, "percent_of_heat": 8.8}, {"branch": 2, "at": "q = (1/5, 0, 0)", "equivalent_wavevectors": 6, "frequency_cm-1": 33, "speed_km_per_s": 4.0, "lifetime_ps": 47, "percent_of_heat": 8.8}, {"branch": 3, "at": "q = (1/5, 1/5, 0)", "equivalent_wavevectors": 12, "frequency_cm-1": 84, "speed_km_per_s": 6.6, "lifetime_ps": 9.4, "percent_of_heat": 8.4}, {"branch": 2, "at": "q = (1/5, 1/5, 0)", "equivalent_wavevectors": 12, "frequency_cm-1": 46, "speed_km_per_s": 3.7, "lifetime_ps": 24, "percent_of_heat": 7.0}, {"branch": 1, "at": "q = (2/5, 1/5, 0)", "equivalent_wavevectors": 24, "frequency_cm-1": 62, "speed_km_per_s": 3.0, "lifetime_ps": 15, "percent_of_heat": 4.3}, {"branch": 2, "at": "q = (1/5, 1/5, 1/5)", "equivalent_wavevectors": 8, "frequency_cm-1": 50, "speed_km_per_s": 3.3, "lifetime_ps": 23, "percent_of_heat": 3.2}], "heat_capacity_weighted_anharmonic_linewidth_percent_of_frequency": 2.5, "cubic_forces_at_classical_thermal_displacements_percent_of_harmonic": 21, "four_phonon_percent_of_heat_carrying_phonons_scattering": 9, "tunnelling_percent_of_conductivity": 12}, "ground_state": {"method": "r²SCAN+U", "program": "dft", "energy_above_hull_meV_per_atom": 0, "magnetic_order": "antiferromagnetic"}, "notes_on_the_results": {"notes": ["The forces are those of the antiferromagnetic state that was calculated, at 0 K. Its spins then have less symmetry than the crystal, so the fit averages the force constants over their domains, and misses the harmonic forces by 0.2%. Heat that the spins carry is left out, and so is their scattering of phonons. That scattering would lower the lattice's part, above all where the spins are disordered. In our test at 300 K, MnF₂, MnO and MnTe, and NiO and Fe₂O₃ with a U, came out at 0.7 to 1.4 times their measured conductivities, but Cr₂O₃ at 3.4 times.", "The conductivity would be 9% higher without four-phonon scattering, and unchanged in the relaxation-time approximation.", "Our own correction for the longest sound waves, which phono3py's mesh samples poorly, gives 20% of the conductivity.", "The grains' walls are taken to scatter every phonon. The conductivity in grains includes 0.75 W/(m K) of tunnelling, which was calculated again with the walls' scattering added to the modes' widths.", "Tunnelling isn't calculated again for the mean values without four-phonon scattering and with one isotope of each element, but is held at 0.75 W/(m K).", "By the fitted force constants, the lowest optical mode at Γ is 94 cm⁻¹, with 67% of its kinetic energy on Mn, 19% on S and 10% on O; and the lowest mode of the waves that double the cell, at X, is 73 cm⁻¹, moving the atoms mostly across the wavevector, with 50% of its kinetic energy on Mn, 27% on O and 12% on Si. A mode can be low because its atoms are heavy, so these shares needn't show which atom is held most loosely.", "A separate calculation of its harmonic spectrum, by frozen waves, found no imaginary mode at its own wavevectors."]}, "run_times": {"this_property": ["Drawing of randomly displaced supercells: 4 s on 4 vCPUs (AMD EPYC).", "r²SCAN+U single point, 36 runs (spin-polarised): from 17 s (138 atoms, 1 k-point) to 2.3 min (230 atoms, 4 k-points) on 16 vCPUs (AMD EPYC), summing to 26 min.", "PBEsol+U single point, 2 runs (46 atoms, spin-polarised): 26 s (3×3×3 k-mesh) and 55 s (5×5×5 k-mesh) on 16 vCPUs (AMD EPYC).", "PBEsol+U relaxation (46 atoms, 3×3×3 k-mesh, spin-polarised, 6 steps): 33 s on 16 vCPUs (AMD EPYC).", "PBEsol+U single point with band energies, 2 runs (46 atoms, 5×5×5 k-mesh, spin-polarised): 80 s (bands at 31 k-points) and 1.9 min (bands at 71 k-points) on 16 vCPUs (AMD EPYC).", "PBEsol+U DFPT permittivity and Born charges with their ground state (46 atoms, 3×3×3 k-mesh, further k-points of its own for the field's response, spin-polarised): 2.0 min on 16 vCPUs (AMD EPYC).", "phono3py and FourPhonon, phonon Boltzmann transport with three-phonon scattering and randomly sampled four-phonon processes, after a fit of force constants to given forces (46 atoms, 125 three-phonon q-points): 3.1 min on 16 vCPUs (Intel Xeon).", "Together these used 9.6 vCPU-hours."]}}